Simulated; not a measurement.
{"formula": "SrMoO3", "space_group": "P4/mmm", "property": "vacancy", "of": {"defect": "O vacancy", "charge": 0}, "method": {"name": "r²SCAN+U (U = 2.7 eV on Mo) supercell, relaxed in a fixed cell", "program": "dft"}, "notes": ["An element's sites are numbered in the order in which the structure lists them.", "The remaining notes are on the crystal's structure and ground state.", "r²SCAN+U can choose the wrong magnetic order, or give one to a crystal that really has none.", "With a U, an order of the d orbitals can distort a crystal far more than it really does."], "caution": "The crystal's structure or ground state is in some doubt; see the notes after the results.", "values": {"formation_energy_with_its_atom_put_in_its_element_eV": null, "element_as": null, "change_of_net_moment_muB": null}, "structure": {"cell": {"a": 4.065, "c": 3.902}, "sites": [["Sr", "1a", 0, 0, 0], ["Mo", "1d", 0.5, 0.5, 0.5], ["O", "1c", 0.5, 0.5, 0], ["O", "2e", 0, 0.5, 0.5]], "relaxed_in": "r²SCAN+U (U = 2.7 eV on Mo)", "starting_structure": "a calculated one from the Materials Project"}, "ground_state": {"method": "r²SCAN+U", "program": "dft", "energy_above_hull_meV_per_atom": 30, "magnetic_order": "antiferromagnetic"}, "notes_on_the_results": {"notes": ["Its energy isn't settled. The crystal itself has a lower form, into which the defect lets it relax. With the atom put back, the supercell of 80 atoms relaxes to 13 meV per atom under the crystal, or 1.07 eV in all. There O has moved furthest, by 0.06 Å, and to within 0.1 Å the space group is P4/mmm. It changes the moments of atoms over 5.6 Å away by up to 0.3 μB, so the supercell has left the crystal's magnetic state. In a supercell of 80 atoms that repeats every 11.3 Å, the calculation gave 5.60 eV for the vacancy on O2, against O₂'s fitted energy. The vacancy is set against the supercell relaxed without it, which lies 1.07 eV under the undistorted crystal. A lone vacancy's energy in this crystal may be very different, so nothing here counts as a value. A learned potential (PET-OMat) finds the crystal itself ready to distort, as DFT does, so DFT started from the undistorted crystal. Other minima weren't looked for, and one may be lower.", "The remaining notes are on the crystal's structure and ground state.", "The crystal's relaxation began in space group Pm-3m with 5 atoms in the primitive cell, and didn't keep that symmetry.", "The crystal lies 30 meV per atom above another structure of this formula, one from the Materials Project in space group P-1.", "The crystal comes out as a metal with its U, which suits insulators: a U favours moments, and an order of charges or orbitals that would open a gap can be missed."]}, "run_times": {"this_property": ["The learned potential PET-OMat, relaxations of a supercell with a vacancy (79 atoms, 2 defect positions): 36 s on 16 vCPUs (AMD EPYC).", "r²SCAN+U relaxation in a fixed cell, 3 runs (16 k-points, spin-polarised): from 7.9 min (79 atoms, 7 steps) to 25 min (80 atoms, 10 steps) on 16 vCPUs (AMD EPYC), summing to 53 min.", "r²SCAN+U single point (10 atoms, 1,000 k-points, spin-polarised): 18 s on 16 vCPUs (AMD EPYC).", "r²SCAN+U single point (10 atoms, 128 k-points, spin-polarised): 12 s on 4 vCPUs (AMD EPYC).", "r²SCAN+U single point, 2 runs (5×5×5 k-mesh, spin-polarised): 9.9 min (79 atoms) and 10 min (80 atoms) on 32 vCPUs (AMD EPYC).", "Together these used 25 vCPU-hours.", "Its runs, timed or not, include those on the perfect crystal, but not any shared ones behind its element's energy."]}}